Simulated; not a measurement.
{"formula": "CsNaPb2Cl6", "space_group": "R3", "property": "effective masses", "method": {"name": "r²SCAN+rVV10 without spin–orbit coupling or phonons, as the bare bands' conductivity masses, averaged over each edge's carriers at 300 K", "program": "The DFT code and BoltzTraP2 26.3.1", "known_error": "Without spin–orbit coupling, masses in compounds of Tl, Pb, Bi, Po or At can be far off, and in our tests on two lead chalcogenides were about four times the measured ones or more."}, "notes": ["A carrier's mass is the harmonic mean over directions.", "The distance to the next band is the least at one k-point, among the states within 0.1 eV of the edge.", "Spin–orbit coupling on its heavy atoms can change the masses markedly.", "Coordinates of k are in the reciprocal axes of the conventional cell.", "The remaining notes are on the crystal's structure and ground state.", "Without spin–orbit coupling, the gap in r²SCAN+rVV10 of a halide of Tl or Pb is typically about 10% too narrow.", "With spin–orbit coupling a gap in r²SCAN+rVV10 is usually too narrow, so it needn't be nearer the real one than the gap without."], "structure": {"cell": {"a": 7.516, "c": 19.643}, "sites": [["Cs", "3a", 0, 0, 0], ["Na", "3a", 0, 0, 0.4619], ["Pb", "3a", 0, 0, 0.2597], ["Pb", "3a", 0, 0, 0.7744], ["Cl", "9b", 0.0109, 0.348, 0.5238], ["Cl", "9b", 0.0197, 0.5686, 0.0269]], "relaxed_in": "r²SCAN+rVV10", "starting_structure": "a calculated one from the Alexandria database"}, "values": {"electron_mass_mₑ": 0.94, "electron_masses_by_direction_mₑ": {"in the ab plane": 1.1, "along c": 0.71}, "electron_density_of_states_mass_mₑ": 2.7, "effective_density_of_conduction_states_at_300_K_per_cm3": 1.1e+20, "conduction_bottom_at": "near k = (0.14, −0.1, 0.42)", "distance_to_the_next_conduction_band_eV": 0.01, "hole_mass_mₑ": 0.61, "hole_masses_by_direction_mₑ": {"in the ab plane": 0.63, "along c": 0.56}, "hole_density_of_states_mass_mₑ": 0.58, "effective_density_of_valence_states_at_300_K_per_cm3": 1.1e+19, "valence_top_at": "Γ", "distance_to_the_next_valence_band_eV": 1.35}, "ground_state": {"method": "r²SCAN+rVV10", "program": "dft", "energy_above_hull_meV_per_atom": 69, "magnetic_order": "none"}, "run_times": {"this_property": ["r²SCAN+rVV10 single point with band energies, 3 runs (10 atoms, 3×3×3 k-mesh): from 10 s (bands at 1 k-point) to 27 s (bands at 35 k-points) on 4 vCPUs (Intel Xeon), summing to 58 s.", "r²SCAN+rVV10 single point with band energies, 4 runs (10 atoms, 3×3×3 k-mesh): from 15 s (bands at 320 k-points) to 30 s (bands at 255 k-points) on 16 vCPUs (Intel Xeon), summing to 96 s.", "BoltzTraP2, band interpolation and Boltzmann transport (10 atoms, 4 bands, 573 irreducible k-points): 22 s on 4 vCPUs (AMD EPYC).", "Together these used 31 vCPU-minutes."]}}